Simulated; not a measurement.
{"formula": "SrBiO2Br", "space_group": "Cmcm", "property": "point defect", "of": {"defect": "F on O's site"}, "method": {"name": "r²SCAN supercell at one k-point, searched from several starting structures in PBEsol, corrected for its size, and set against HSE06's band edges", "program": "VASP 6.6.1, with our DFT code for the band edges and the permittivity, and pydefect 0.10.1 for the correction"}, "notes": ["Charges from +1 to −3 were calculated, in a supercell of 60 atoms whose images lie 11.3 Å apart. There, at one mean-value k-point, away from Γ, VASP relaxed 20 defect structures with PBEsol, and then, with r²SCAN, the best at each charge that the defect held. A relaxation stops, often at its first step in the second functional, once it is predicted to gain under 4 meV more in the first or 8 meV in the second, and that gain is counted. One that runs out of steps may have up to 50 meV left. The size correction (after Kumagai and Oba) uses a static permittivity of 9.1 to 16.6 by axis.", "Only the nearest neighbours are listed, so longer bonds may be left out. In such a compound of Bi, HSE06's gap may be too wide as well as too narrow, and the levels' depths err with it. The edges' error also passes into the formation energies of charged states, and of those with a shallow or localised carrier.", "The remaining notes are on the crystal's structure and ground state.", "With spin–orbit coupling a gap in r²SCAN is usually too narrow, so it needn't be nearer the real one than the gap without."], "caution": "Some of these results are doubtful; see the notes after them.", "values": {"host_band_gap_eV": 4.25, "stable_charges": [1, 0, -1], "further_charges_may_be_stable": true, "transition_levels": [{"charges": "+1/0", "above_valence_band_eV": 3.03, "below_conduction_band_eV": 1.23, "kind": "electron localised at the defect"}, {"charges": "0/-1", "above_valence_band_eV": null, "below_conduction_band_eV": null}], "formation_energy_with_fermi_level_at_valence_band_top_eV": {"+1": -1.62, "0": 1.4, "-1": 5.13}, "formation_energy_with_fermi_level_in_mid_gap_eV": 0.5, "growth_for_these_energies": {"favours_the_defect": "most", "chemical_potentials_from_elements_at_0_K_eV": {"F": -4.01, "O": -2.27}, "in_equilibrium_with": ["elemental Bi", "solid SrF₂ from the Materials Project", "solid Bi₄O₅Br₂ from the Materials Project", "solid SrBrF from the Materials Project"]}, "unpaired_electrons": {"+1": 0, "0": 1, "-1": 0}, "capture_of_a_carrier": {"charge_before": 0, "captures": "hole", "zero_phonon_line_eV": 3.03, "relaxation_energy_eV": 1.24, "mean_phonon_energy_meV": 40, "huang_rhys_factor": 30.9, "classical_barrier_to_nonradiative_capture_eV": 0.65, "emission_peak_if_radiative_eV": 1.79, "emission_width_at_300_K_eV": 0.65}}, "structure": {"cell": {"a": 5.8, "b": 12.925, "c": 5.674}, "sites": [["Sr", "4c", 0, 0.1029, 0.25], ["Bi", "4c", 0, 0.4217, 0.25], ["O", "8e", 0.268, 0, 0], ["Br", "4c", 0, 0.7555, 0.25]], "relaxed_in": "r²SCAN", "starting_structure": "a measured one from the Crystallography Open Database"}, "ground_state": {"method": "r²SCAN", "program": "our DFT code", "energy_above_hull_meV_per_atom": 0, "magnetic_order": "none"}, "notes_on_the_results": {"notes": ["Aligned by the mean electrostatic potential, HSE06's valence-band top lies 0.45 eV below r²SCAN's, and its conduction-band bottom 0.17 eV above r²SCAN's, whose gap is 3.63 eV with the supercell's settings. These values leave out spin–orbit coupling, which narrows the ground state's gap by 0.23 eV. Unless it is said below, a deep level stays put while those edges move, so its depth changes by that edge's shift.", "At the level (+1/0) the electron is localised on a single Bi (one with 1 F and 3 O neighbours). Its energy is taken from the orbital that it fills, in the distorted cell with that orbital empty, since r²SCAN would spread it out, and moves with the conduction-band bottom from r²SCAN to HSE06. The level (0/−1) isn't settled, since if the localised electron comes out too deep, it comes out too near the conduction band. The crossing (+1/−1) doesn't depend on that, and lies 3.38 eV above the valence-band top.", "At a charge of +1, it has 2 Bi at 2.44 Å, 2 Sr at 2.49 Å and 4 O at 2.70 to 2.95 Å, where O had 2 Bi at 2.20 Å, 2 Sr at 2.49 Å and 4 O at 2.69 to 3.11 Å. At a charge of −1, it has 2 Sr at 2.31 to 2.42 Å, 1 Bi at 2.43 Å and 2 O at 2.58 to 2.67 Å, where O had 2 Bi at 2.20 Å, 2 Sr at 2.49 Å and 1 O at 2.84 Å (of which 1 Bi is now 3.63 Å away), and lies 1.5 Å off the site. At a charge of −2, with one unpaired electron and 62% of the atoms' spin on two Bi, it has 2 Sr at 2.33 to 2.41 Å, 1 Bi at 2.45 Å and 2 O at 2.57 to 2.71 Å, where O had 2 Bi at 2.20 Å, 2 Sr at 2.49 Å and 1 O at 2.84 Å (of which 1 Bi is now 3.69 Å away), and lies 1.5 Å off the site. At a charge of 0 the defect has the localised electron. 64% of its orbital is on one Bi, with 14% in all on two O nearby. The Bi's 3 bonds to O, of 2.13 to 2.19 Å, lengthen by between 0.05 and 0.12 Å, and its bond to F, of 2.45 Å, lengthens by 0.41 Å.", "At a charge of 0 the defect can capture a hole from the valence-band top, which frees 3.03 eV. The atoms then move, by 5.4 amu^½ Å in mass-weighted distance, and give 1.24 eV to phonons, so the emission peaks at 1.79 eV. Of that relaxation, 0.31 eV is the correction for the cell's size, mostly for the ions' polarisation beyond it. The motion and its forces are only those within the cell. By the forces that set off that motion, the phonons' mean energy is 40 meV, and so the Huang–Rhys factor is 31. That makes the band 0.52 eV wide at half its height in the cold, and 0.65 eV at 300 K. The two states' parabolas cross 0.65 eV up, which is the classical barrier to capture without light. Any error in HSE06's gap passes into these energies. Stiff modes rule the phonons' mean energy, so the Huang–Rhys factor is a lower bound. The hole is taken from its band's edge, though by this method it first traps itself in this crystal, by perhaps 0.29 eV, which would lower the zero-phonon line by as much. In our tests in GaN, this method's emission peaks were 0.15 to 0.9 eV too low.", "A charge more negative than −1 would be unusual for this defect, and isn't counted. Its last electrons may be trapped on the host's atoms beside it. By this method an electron also traps itself in the perfect crystal, by 0.17 eV, so no more than the rest of its depth binds it to the defect. Whether a charge more negative than −1 is stable isn't known, since that turns on an energy that this method can't give.", "These numbers aren't settled, and are only for information. With the Fermi level at the valence-band top, the formation energy came out at 9.28 eV at a charge of −2 and 13.81 eV at −3. Counted from the valence-band top, the runs put the level (0/−1) at 3.73 eV and the level (−1/−2) at 4.15 eV.", "Br₂, F₂ and O₂ are taken as no richer than at 1000 K and 1 bar, and all else is at 0 K. With the Fermi level less than 1.62 eV above the valence-band top its energy is below zero, so it would form until it had pushed the Fermi level back.", "The remaining notes are on the crystal's structure and ground state.", "Without spin–orbit coupling, a wide gap in r²SCAN of an oxide of Bi is typically within about 10% of the measured edge of absorption."], "on_the_method": {"known_error": "Twenty donors' levels were 0.15 eV from measured ones on average, but the seven deeper than 0.1 eV were 0.4 off and the worst 1.4; formation energies were 0.5 eV off for Schottky and Frenkel pairs, nearly all in halides, and a like calculation of neutral oxygen vacancies was 0.8 eV off."}}, "run_times": {"this_property": ["Our DFT code, r²SCAN single point (10 atoms, 48 k-points): 7 s on 4 vCPUs (AMD EPYC).", "Our DFT code, HSE06 single point with band energies (10 atoms, 36 k-points, bands at 2 k-points): 43 s on 16 vCPUs (Intel Xeon).", "Our DFT code, r²SCAN single point with band energies (10 atoms, 90 k-points, bands at 4 k-points): 9 s on 4 vCPUs (Intel Xeon).", "Our DFT code, r²SCAN DFPT Γ-point phonons, permittivity and Born charges with their ground state (10 atoms, 48 k-points, further k-points of its own for the field's response): 22 s on 16 vCPUs (AMD EPYC).", "pydefect, finite-size charge corrections, 26 runs: 2 to 4 s each on 4 vCPUs, summing to 60 s.", "Its runs, timed or not, include those on the perfect crystal, and any on an element, but not those behind its hull of competing phases."]}}